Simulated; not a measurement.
{"formula": "PuPO", "space_group": "Cmcm", "property": "magnetic ordering temperature, exchange couplings and magnons", "method": {"name": "r²SCAN linear response, with a classical Monte Carlo", "program": "The DFT code and UppASD 6.0.2", "known_error": "Our tests had too few crystals with such spins to give its error, but a weak ferromagnet's temperature can be over ten times too high."}, "notes": ["These values belong to the calculated collinear order, which may well not be the real one, and another order would have others.", "The spins are turned slightly, with all the electrons free to relax, and the energy is mapped on E = −Σ J e·e over pairs of unit vectors, so a positive J favours parallel spins.", "The response is on a k-mesh of 588 points, with 132 empty bands and a smearing of 0.1 eV.", "The Curie–Weiss temperature is much rougher than an ordering temperature, and can have the wrong sign where couplings compete.", "The remaining notes are on the crystal's structure and ground state.", "A partly filled 5f shell has several states in r²SCAN, and a calculation can end in one that is up to 0.1 eV per atom above the lowest, with another gap and another ranking of the magnetic orders. In our tests, r²SCAN's volumes for metals with moments on plutonium ran from 6% too small to 10% too large.", "The ground state's moments on plutonium are the spins alone, without the orbital moments that spin–orbit coupling brings. The real moments on plutonium, and their order, may be quite different, and in many such metals they vanish.", "DFT can miss strong correlation in the 5f bands of plutonium, so the real states at the Fermi level may be quite different.", "Without a U, r²SCAN can turn an insulating oxide or halide with moments into a metal.", "r²SCAN can give a metal moments that are too large, or that the real one lacks, and can choose the wrong order."], "caution": "Some of these results are doubtful; see the notes after them.", "structure": {"cell": {"a": 3.912, "b": 12.844, "c": 3.946}, "sites": [["Pu", "4c", 0, 0.1527, 0.25], ["P", "4c", 0, 0.4595, 0.25], ["O", "4c", 0, 0.7472, 0.25]], "relaxed_in": "r²SCAN", "starting_structure": "a calculated one from the Open Quantum Materials Database"}, "values": {"curie_temperature_K": null}, "ground_state": {"method": "r²SCAN", "program": "dft", "energy_above_hull_meV_per_atom": 0, "magnetic_order": "ferromagnetic", "kind_of_order_is_decided_in_this_method": false}, "notes_on_the_results": {"notes": ["Because of the f moments of Pu, none of the figures below is given as a value.", "An oxide or a halide without a gap is often a false metal, whose couplings can be far from the real crystal's.", "In this calculation it is a metal. Its spins are Pu 4.64 μB, with what they induce around them. Spin–orbit coupling is left out, and the functional describes the f moments of Pu badly, so what follows may be far from the truth.", "The chief couplings in meV, each with the first atom's number of such neighbours: Pu–Pu +4.4 (2 at 3.74 Å), +0.2 (2 at 3.74 Å), +4.0 (2 at 3.91 Å), +6.1 (2 at 3.95 Å), +8.6 (1 at 4.39 Å), +1.9 (1 at 4.39 Å), −1.6 (4 at 5.56 Å), −1.4 (2 at 5.88 Å), +0.6 (2 at 5.88 Å). They are chosen by strength, number and nearness, and the strongest left out is Pu–Pu +2.3 (1 at 7.10 Å), −0.6 (1 at 7.10 Å).", "All of one atom's couplings add up to: Pu +40.3 meV. The model fades them out between 7 and 14 Å, and each sum is of the faded ones, though the chief couplings are given whole. Pairs that the crystal's symmetry relates have different couplings in this order, which no Heisenberg model on a rigid lattice would give. One cause may be that the order strains the cell, so that the pairs' lengths differ from those listed by up to 0.06 Å. The couplings are therefore averaged for all but the magnons, and then add up to: Pu +40.3 meV.", "In the model this order is stable against every small turn, so no spiral, canting or other order lies lower.", "In a classical Monte Carlo (UppASD) it orders at 119 K, against 156 K in mean field. The Curie–Weiss temperature is +156 K.", "Magnons, by UppASD's linear spin-wave theory without anisotropy: their band is 31 meV wide, and the stiffness D of ħω = Dq² is 45 meV Å², the geometric mean of three principal values that run from 17 to 110. That is an exchange stiffness A of 1.7 pJ/m. The higher magnons would be broadened by the electrons' spin flips.", "The remaining notes are on the crystal's structure and ground state.", "A distortion to a lower symmetry strains the crystal by up to 1.3% and shifts atoms by up to 0.02 Å, which is averaged out in the structure that is given."]}, "run_times": {"this_property": ["r²SCAN single point (12 atoms, 96 k-points, spin-polarised, light settings): 92 s on 4 vCPUs (Intel Xeon).", "r²SCAN single point with exchange couplings (12 atoms, 588 k-points, spin-polarised): 92 min on 16 vCPUs (Intel Xeon).", "UppASD, classical Heisenberg Monte Carlo temperature scan with the model's ground state and spin waves (4 spins and 440 couplings per cell, supercells of some thousands of spins): 34 s on 16 vCPUs (AMD EPYC).", "Together these used 25 vCPU-hours."]}}